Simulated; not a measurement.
{"formula": "Eu2Mg3H10", "space_group": "C2/m", "property": "refractive index and optical absorption", "method": {"name": "r²SCAN by independent particles, moved to HSE06's gap, without excitons, local fields, phonons or spin–orbit coupling", "program": "dft", "known_error": "We have no test on magnets, and in our tests on 54 other crystals with direct gaps over 1.2 eV, it missed the refractive index measured below the gap by 3% on average."}, "notes": ["The onsets share the error of HSE06's gap. In our tests on three rock-salt chalcogenides of divalent europium, HSE06's gap was 1 to 1.5 eV narrower than the measured one, and we have no test on its other compounds.", "Coordinates of k are in the reciprocal axes of the conventional cell.", "The remaining notes are on the crystal's structure and ground state.", "The measured crystal that matches it was made under high pressure, and may be only metastable at normal pressure.", "r²SCAN can make the volume of a compound of divalent Eu 5% too small.", "r²SCAN puts europium's filled 4f states too high, so the real gap may be much wider than r²SCAN's.", "r²SCAN can choose the wrong magnetic order, or give one to a crystal that really has none."], "caution": "Some of these results are doubtful; see the notes after them.", "values": {"refractive_index_at_long_wavelengths": 2.11, "electronic_permittivity": 4.43, "refractive_index_at_589_nm": 2.3, "refractive_index_at_589_nm_by_polarisation": {"at 43° from a": 2.28, "at 22° from c": 2.3, "along b": 2.32}, "birefringence_at_long_wavelengths": 0.023, "birefringence_at_589_nm": 0.036, "abbe_number": null, "onset_of_direct_absorption_at_1_per_μm_eV": 2.36, "onset_above_band_gap_eV": 0.18, "onset_of_direct_absorption_at_10_per_μm_eV": 2.74, "direct_absorption_at_589_nm_per_μm": 0, "efficiency_of_an_ideal_solar_cell_0.5_μm_thick_by_direct_absorption_percent": 14.6}, "structure": {"cell": {"a": 17.378, "b": 5.62, "c": 7.246, "beta": 110.93}, "sites": [["Eu", "4i", 0.1165, 0, 0.722], ["Eu", "4i", 0.2231, 0, 0.3186], ["Mg", "4g", 0, 0.2415, 0], ["Mg", "4i", 0.3245, 0, 0.9755], ["Mg", "4i", 0.4248, 0, 0.5524], ["H", "4e", 0.25, 0.25, 0], ["H", "4h", 0, 0.2642, 0.5], ["H", "4i", 0.0118, 0, 0.1919], ["H", "4i", 0.2597, 0, 0.702], ["H", "4i", 0.3638, 0, 0.2579], ["H", "4i", 0.4808, 0, 0.823], ["H", "8j", 0.1151, 0.2244, 0.0337], ["H", "8j", 0.1542, 0.2526, 0.4817]], "relaxed_in": "r²SCAN", "starting_structure": "a measured one, of the deuterated compound, from the Crystallography Open Database"}, "ground_state": {"method": "r²SCAN", "program": "dft", "energy_above_hull_meV_per_atom": 14, "magnetic_order": "ferromagnetic"}, "notes_on_the_results": {"notes": ["Every transition is moved up by 1.55 eV, which makes the least direct gap 2.18 eV, as in HSE06. That is also its band gap.", "The transition across r²SCAN's least direct gap, at the zone-boundary point k = (0, 0, 0.5), is weak: its Kane energy 2|p|²/m is 0.05 eV, as a mean over polarisations. No transition at that point up to 3.0 eV higher has a mean Kane energy of 1 eV.", "The polarisations' onsets lie close together: their spread, from where one reaches 1 per μm to where all do, is 0.05 eV.", "Up to 9 eV, the mean ε₂, smoothed by 0.1 eV, has peaks of 3.1 at 3.1 eV and 6.9 at 7.6 eV.", "The mean index rises by 0.2888 from 656 to 486 nm, for an Abbe number of 4.5, which doesn't count, since the crystal absorbs at or near those wavelengths.", "Sunlight (AM1.5G) offers 10.9 mA/cm² above the band gap of 2.18 eV, of which a film 500 nm thick on a mirror, with no reflection at its front, absorbs 8.4. With only the radiative loss of a perfect absorber with that gap, a film's efficiency would be 14.6%. That is as uncertain as the absorption near the edge.", "The shift exceeds the gap that it corrects, so the strength of the absorption near the edge is uncertain. Where that absorption is strong, the index is uncertain too, even at long wavelengths. In a magnet one shift for all transitions is crude, and those within an ion's own shell, which colour many such crystals, are missing. r²SCAN misplaces the f levels of Eu, so the transitions from or to them are unreliable."]}, "run_times": {"this_property": ["HSE06 single point with band energies (30 atoms, 36 k-points, bands at 6 k-points, spin-polarised): 67 s on 16 vCPUs (AMD EPYC).", "r²SCAN single point with independent-particle optics (30 atoms, 128 k-points, 214 bands, k·p interpolation between the k-points, spin-polarised): 96 s on 16 vCPUs (AMD EPYC).", "r²SCAN single point with independent-particle optics (30 atoms, 128 k-points, 1 k-point for the optics, 85 empty bands, spin-polarised): 64 s on 16 vCPUs (AMD EPYC).", "Together these used 61 vCPU-minutes."]}}